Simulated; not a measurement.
{"formula": "Ba(N3)2", "space_group": "P2_1/m", "property": "surface energy and band edges", "of": {"face": "(1 0 1)", "termination": "2 N, with N at 0.69 Å beneath it as cut"}, "method": {"name": "r²SCAN on a slab, with HSE06 for the band edges that are marked so", "program": "dft", "known_error": "In our tests on ten faces, ionisation energies were on average 0.4 eV off in HSE06 and 0.8 in r²SCAN, and up to 1.1 and 1.7 too low (MgO), and seven faces' affinities 0.3 and 0.4 eV off on average, and up to 0.9 and 1.2; the surface energy is untested."}, "notes": ["The band edges are the crystal's own, and leave out the face's states in the gap.", "The cut breaks 11.6 Ba–N (2.90 to 2.96 Å) bonds per nm², for the two new faces together.", "The slab is bare and stoichiometric. A learned potential (PET-OMat) chose its cut and starting positions, from which r²SCAN relaxed it, with its middle held. A reconstruction may have been missed.", "The remaining notes are on the crystal's structure and ground state.", "r²SCAN makes azides too stable beside N₂. So an azide can seem stable though the real one would release energy by giving off N₂.", "The gap in r²SCAN is typically 20 to 30% too narrow, by our tests."], "structure": {"cell": {"a": 5.451, "b": 4.389, "c": 9.632, "beta": 99.26}, "sites": [["Ba", "2e", 0.1723, 0.25, 0.2174], ["N", "2e", 0.1384, 0.25, 0.9033], ["N", "2e", 0.3506, 0.25, 0.8923], ["N", "2e", 0.5613, 0.25, 0.8838], ["N", "2e", 0.709, 0.25, 0.3342], ["N", "2e", 0.7423, 0.25, 0.4576], ["N", "2e", 0.7752, 0.25, 0.5813]], "relaxed_in": "r²SCAN", "starting_structure": "a measured one from the Crystallography Open Database", "slab": {"atoms": 70, "thickness_A": 21.9, "surface_cell": {"a": 4.39, "b": 11.81, "gamma": 90.0}}}, "values": {"surface_energy_J_per_m2": 0.32, "ionisation_energy_eV": 6.89, "electron_affinity_eV": 2.63, "ionisation_energy_hse06_eV": 7.42, "electron_affinity_hse06_eV": 2.32, "gap_at_face_eV": 3.83, "filled_surface_states_above_valence_top_eV": 0.43, "tensile_surface_stress_averaged_over_directions_N_per_m": 0.0, "outer_atoms_move_out_from_slab_middle_A": {"N": {"least": -0.35, "greatest": -0.1}}}, "ground_state": {"method": "r²SCAN", "program": "dft", "energy_above_hull_meV_per_atom": 65, "magnetic_order": "none"}, "run_times": {"this_property": ["The learned potential PET-OMat, first guess at the structure, which DFT may not use (14 atoms): 13 s on 4 vCPUs (AMD EPYC).", "The learned potential PET-OMat, screening and relaxations of candidate slabs, 3 runs (at most 128 atoms): from 2.2 min (1 face) to 9.7 min (13 faces) on 16 vCPUs (AMD EPYC), summing to 14 min.", "r²SCAN relaxation in a fixed cell, 6 runs (cell with vacuum): from 15 s (28 atoms, 12 k-points, 9 steps) to 50 s (70 atoms, 6 k-points, 10 steps) on 16 vCPUs (AMD EPYC), summing to 3.3 min.", "r²SCAN single point, 6 runs: from 13 s (14 atoms, 60 k-points) to 31 s (42 atoms, 6 k-points, cell with vacuum) on 4 vCPUs (AMD EPYC), summing to 1.7 min.", "r²SCAN single point, 6 runs (cell with vacuum): from 13 s (42 atoms, 6 k-points) to 21 s (70 atoms, 8 k-points) on 16 vCPUs (AMD EPYC), summing to 1.8 min.", "r²SCAN single point with band energies, 3 runs (cell with vacuum): from 35 s (42 atoms, 20 k-points, bands at 33 k-points) to 1.8 min (70 atoms, 10 k-points, bands at 21 k-points) on 16 vCPUs (AMD EPYC), summing to 3.6 min.", "r²SCAN single point with band energies, 2 runs (14 atoms, bands at 1 k-point): 8 s (24 k-points) and 8 s (32 k-points) on 4 vCPUs (AMD EPYC).", "HSE06 single point with band energies (14 atoms, 24 k-points, bands at 1 k-point): 12 s on 16 vCPUs (AMD EPYC).", "HSE06 single point, 3 runs (cell with vacuum): from 2.0 min (28 atoms, 9 k-points) to 15 min (42 atoms, 6 k-points) on 16 vCPUs (AMD EPYC), summing to 31 min.", "Together these used 15 vCPU-hours.", "These runs were for 3 cuts of its faces together."]}}